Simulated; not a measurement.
{"formula": "LuP3O9", "space_group": "Cc", "property": "Raman spectrum", "method": {"name": "harmonic modes at Γ, from force constants, Born charges and Raman tensors by perturbation theory in r²SCAN, with Placzek's formula for a powder's areas at 532 nm and 300 K, off resonance", "program": "The DFT code, with our own scripts for the modes, their symmetries and their areas", "known_error": "In our tests on 40 insulators, half of 110 measured Raman lines were met within 1.4%, and nine in ten within 7%; the line of largest area was the one that is measured strongest in 8 of 10 crystals (whose spectra we took from memory), and no efficiency was set against a measured one."}, "notes": ["Strongest means of largest area. Widths aren't calculated, and a narrow line may stand taller.", "Only a few kinds of bond are examined in naming a mode's motion, so it may also stretch others.", "Polar modes are given at their transverse frequencies, with only the Raman area that is scattered within about 15 cm⁻¹ of those. Their longitudinal and oblique waves scatter at other frequencies, and are left out of the lines, the total and the shares.", "Stability away from Γ wasn't calculated.", "The remaining notes are on the crystal's structure and ground state.", "The gap in r²SCAN is typically 20 to 30% too narrow, by our tests."], "caution": "Some of these results are doubtful; see the notes after them.", "values": {"lines_allowed_by_symmetry": 75, "strongest_line_cm-1": 1201, "strongest_line_percent_of_area": 22, "strongest_line_efficiency_1e-9_per_cm_per_sr": 37, "total_efficiency_1e-9_per_cm_per_sr": 170, "lines": [{"frequency_cm-1": 61, "symmetry": "A″", "area_percent_of_strongest": 1, "kinetic_energy_and_motion": "O 66%, Lu 27%"}, {"frequency_cm-1": 77, "symmetry": "A′", "area_percent_of_strongest": 1, "kinetic_energy_and_motion": "O 60%, Lu 23%, P 17%"}, {"frequency_cm-1": 78, "symmetry": "A″", "area_percent_of_strongest": "<1", "kinetic_energy_and_motion": "O 59%, Lu 22%, P 19%"}, {"frequency_cm-1": 88, "symmetry": "A″", "area_percent_of_strongest": "<1", "kinetic_energy_and_motion": "O 51%, P 26%, Lu 23%"}, {"frequency_cm-1": 98, "symmetry": "A′", "area_percent_of_strongest": "<1", "kinetic_energy_and_motion": "O 63%, Lu 31%"}, {"frequency_cm-1": 104, "symmetry": "A′", "area_percent_of_strongest": 6, "kinetic_energy_and_motion": "O 50%, P 26%, Lu 24%"}, {"frequency_cm-1": 108, "symmetry": "A″", "area_percent_of_strongest": "<1", "kinetic_energy_and_motion": "Lu 57%, O 31%"}, {"frequency_cm-1": 112, "symmetry": "A′", "area_percent_of_strongest": 1, "kinetic_energy_and_motion": "O 82%"}, {"frequency_cm-1": 116, "symmetry": "A″", "area_percent_of_strongest": "<1", "kinetic_energy_and_motion": "O 80%"}, {"frequency_cm-1": 130, "symmetry": "A′", "area_percent_of_strongest": 2, "kinetic_energy_and_motion": "O 80%"}, {"frequency_cm-1": 141, "symmetry": "A″", "area_percent_of_strongest": 2, "kinetic_energy_and_motion": "O 88%"}, {"frequency_cm-1": 143, "symmetry": "A′", "area_percent_of_strongest": 3, "kinetic_energy_and_motion": "O 63%, Lu 30%"}, {"frequency_cm-1": 157, "symmetry": "A″", "area_percent_of_strongest": "<1", "kinetic_energy_and_motion": "O 50%, Lu 41%"}, {"frequency_cm-1": 157, "symmetry": "A′", "area_percent_of_strongest": 1, "kinetic_energy_and_motion": "O 74%, Lu 19%"}, {"frequency_cm-1": 181, "symmetry": "A″", "area_percent_of_strongest": 1, "kinetic_energy_and_motion": "O 54%, Lu 30%, P 16%"}, {"frequency_cm-1": 199, "symmetry": "A″", "area_percent_of_strongest": 1, "kinetic_energy_and_motion": "O 79%, P 17%"}, {"frequency_cm-1": 204, "symmetry": "A′", "area_percent_of_strongest": "<1", "kinetic_energy_and_motion": "O 58%, Lu 28%"}, {"frequency_cm-1": 209, "symmetry": "A″", "area_percent_of_strongest": 2, "kinetic_energy_and_motion": "O 79%, P 18%"}, {"frequency_cm-1": 212, "symmetry": "A′", "area_percent_of_strongest": 2, "kinetic_energy_and_motion": "O 62%, Lu 25%"}, {"frequency_cm-1": 228, "symmetry": "A′", "area_percent_of_strongest": 10, "kinetic_energy_and_motion": "O 74%, P 20%"}, {"frequency_cm-1": 234, "symmetry": "A″", "area_percent_of_strongest": 3, "kinetic_energy_and_motion": "O 74%"}, {"frequency_cm-1": 237, "symmetry": "A″", "area_percent_of_strongest": 6, "kinetic_energy_and_motion": "O 84%"}, {"frequency_cm-1": 248, "symmetry": "A′", "area_percent_of_strongest": 14, "kinetic_energy_and_motion": "O 87%"}, {"frequency_cm-1": 269, "symmetry": "A′", "area_percent_of_strongest": 7, "kinetic_energy_and_motion": "O 90%"}, {"frequency_cm-1": 278, "symmetry": "A″", "area_percent_of_strongest": "<1", "kinetic_energy_and_motion": "O 79%, P 17%"}, {"frequency_cm-1": 292, "symmetry": "A″", "area_percent_of_strongest": "<1", "kinetic_energy_and_motion": "O 84%, P 16%"}, {"frequency_cm-1": 301, "symmetry": "A′", "area_percent_of_strongest": 11, "kinetic_energy_and_motion": "O 81%, P 18%"}, {"frequency_cm-1": 322, "symmetry": "A″", "area_percent_of_strongest": 3, "kinetic_energy_and_motion": "O 90%"}, {"frequency_cm-1": 334, "symmetry": "A′", "area_percent_of_strongest": 2, "kinetic_energy_and_motion": "O 88%"}, {"frequency_cm-1": 342, "symmetry": "A″", "area_percent_of_strongest": 2, "kinetic_energy_and_motion": "O 88%"}, {"frequency_cm-1": 351, "symmetry": "A′", "area_percent_of_strongest": 9, "kinetic_energy_and_motion": "O 90%"}, {"frequency_cm-1": 355, "symmetry": "A″", "area_percent_of_strongest": 13, "kinetic_energy_and_motion": "O 92%"}, {"frequency_cm-1": 370, "symmetry": "A′", "area_percent_of_strongest": 3, "kinetic_energy_and_motion": "O 88%"}, {"frequency_cm-1": 392, "symmetry": "A″", "area_percent_of_strongest": 6, "kinetic_energy_and_motion": "O 89%"}, {"frequency_cm-1": 395, "symmetry": "A′", "area_percent_of_strongest": 8, "kinetic_energy_and_motion": "O 86%"}, {"frequency_cm-1": 408, "symmetry": "A′", "area_percent_of_strongest": 14, "kinetic_energy_and_motion": "O 84%, P 16%"}, {"frequency_cm-1": 427, "symmetry": "A′", "area_percent_of_strongest": "<1", "kinetic_energy_and_motion": "O 91%"}, {"frequency_cm-1": 436, "symmetry": "A″", "area_percent_of_strongest": "<1", "kinetic_energy_and_motion": "O 90%"}, {"frequency_cm-1": 458, "symmetry": "A″", "area_percent_of_strongest": "<1", "kinetic_energy_and_motion": "O 91%"}, {"frequency_cm-1": 470, "symmetry": "A′", "area_percent_of_strongest": "<1", "kinetic_energy_and_motion": "O 64%, P 36%"}, {"frequency_cm-1": 474, "symmetry": "A″", "area_percent_of_strongest": "<1", "kinetic_energy_and_motion": "O 60%, P 40%"}, {"frequency_cm-1": 495, "symmetry": "A′", "area_percent_of_strongest": 9, "kinetic_energy_and_motion": "O 70%, P 30%"}, {"frequency_cm-1": 500, "symmetry": "A″", "area_percent_of_strongest": 2, "kinetic_energy_and_motion": "O 64%, P 35%"}, {"frequency_cm-1": 510, "symmetry": "A″", "area_percent_of_strongest": 6, "kinetic_energy_and_motion": "O 66%, P 34%"}, {"frequency_cm-1": 516, "symmetry": "A′", "area_percent_of_strongest": 1, "kinetic_energy_and_motion": "O 64%, P 35%"}, {"frequency_cm-1": 528, "symmetry": "A″", "area_percent_of_strongest": 1, "kinetic_energy_and_motion": "O 62%, P 37%"}, {"frequency_cm-1": 531, "symmetry": "A′", "area_percent_of_strongest": "<1", "kinetic_energy_and_motion": "O 68%, P 30%"}, {"frequency_cm-1": 549, "symmetry": "A′", "area_percent_of_strongest": 4, "kinetic_energy_and_motion": "O 68%, P 31%"}, {"frequency_cm-1": 552, "symmetry": "A″", "area_percent_of_strongest": 1, "kinetic_energy_and_motion": "O 66%, P 33%"}, {"frequency_cm-1": 586, "symmetry": "A′", "area_percent_of_strongest": 2, "kinetic_energy_and_motion": "O 75%, P 25%"}, {"frequency_cm-1": 586, "symmetry": "A″", "area_percent_of_strongest": "<1", "kinetic_energy_and_motion": "O 76%, P 23%"}, {"frequency_cm-1": 670, "symmetry": "A′", "area_percent_of_strongest": 72, "kinetic_energy_and_motion": "O 51%, P 49%"}, {"frequency_cm-1": 699, "symmetry": "A″", "area_percent_of_strongest": "<1", "kinetic_energy_and_motion": "P 53%, O 47%"}, {"frequency_cm-1": 713, "symmetry": "A″", "area_percent_of_strongest": "<1", "kinetic_energy_and_motion": "O 50%, P 50%"}, {"frequency_cm-1": 738, "symmetry": "A′", "area_percent_of_strongest": 1, "kinetic_energy_and_motion": "P 75%, O 25%"}, {"frequency_cm-1": 759, "symmetry": "A′", "area_percent_of_strongest": "<1", "kinetic_energy_and_motion": "P 63%, O 37%"}, {"frequency_cm-1": 783, "symmetry": "A″", "area_percent_of_strongest": "<1", "kinetic_energy_and_motion": "P 79%, O 21%; stretches P–O"}, {"frequency_cm-1": 940, "symmetry": "A′", "area_percent_of_strongest": "<1", "kinetic_energy_and_motion": "O 87%; stretches P–O"}, {"frequency_cm-1": 988, "symmetry": "A″", "area_percent_of_strongest": 2, "kinetic_energy_and_motion": "O 82%, P 18%; stretches P–O"}, {"frequency_cm-1": 1008, "symmetry": "A″", "area_percent_of_strongest": "<1", "kinetic_energy_and_motion": "O 79%, P 21%; stretches P–O"}, {"frequency_cm-1": 1050, "symmetry": "A′", "area_percent_of_strongest": 8, "kinetic_energy_and_motion": "O 75%, P 25%; stretches P–O"}, {"frequency_cm-1": 1085, "symmetry": "A′", "area_percent_of_strongest": 1, "kinetic_energy_and_motion": "O 71%, P 29%; stretches P–O"}, {"frequency_cm-1": 1089, "symmetry": "A″", "area_percent_of_strongest": "<1", "kinetic_energy_and_motion": "O 78%, P 22%; stretches P–O"}, {"frequency_cm-1": 1121, "symmetry": "A″", "area_percent_of_strongest": "<1", "kinetic_energy_and_motion": "O 90%; stretches P–O"}, {"frequency_cm-1": 1123, "symmetry": "A′", "area_percent_of_strongest": 7, "kinetic_energy_and_motion": "O 88%; stretches P–O"}, {"frequency_cm-1": 1130, "symmetry": "A′", "area_percent_of_strongest": "<1", "kinetic_energy_and_motion": "O 92%; stretches P–O"}, {"frequency_cm-1": 1168, "symmetry": "A″", "area_percent_of_strongest": 3, "kinetic_energy_and_motion": "O 76%, P 24%; stretches P–O"}, {"frequency_cm-1": 1170, "symmetry": "A″", "area_percent_of_strongest": 14, "kinetic_energy_and_motion": "O 76%, P 24%; stretches P–O"}, {"frequency_cm-1": 1201, "symmetry": "A′", "area_percent_of_strongest": 100, "kinetic_energy_and_motion": "O 72%, P 28%; stretches P–O"}, {"frequency_cm-1": 1228, "symmetry": "A′", "area_percent_of_strongest": 4, "kinetic_energy_and_motion": "O 56%, P 44%; stretches P–O"}, {"frequency_cm-1": 1239, "symmetry": "A′", "area_percent_of_strongest": 27, "kinetic_energy_and_motion": "O 57%, P 43%; stretches P–O"}, {"frequency_cm-1": 1239, "symmetry": "A″", "area_percent_of_strongest": 36, "kinetic_energy_and_motion": "O 58%, P 42%; stretches P–O"}, {"frequency_cm-1": 1245, "symmetry": "A″", "area_percent_of_strongest": 3, "kinetic_energy_and_motion": "O 55%, P 45%; stretches P–O"}, {"frequency_cm-1": 1251, "symmetry": "A′", "area_percent_of_strongest": 3, "kinetic_energy_and_motion": "O 57%, P 43%; stretches P–O"}, {"frequency_cm-1": 1329, "symmetry": "A″", "area_percent_of_strongest": 1, "kinetic_energy_and_motion": "O 59%, P 41%; stretches P–O"}], "optical_modes_by_where_symmetry_allows_them": {"Raman and infrared": "37A′ + 38A″"}, "mean_electronic_permittivity": 2.47}, "structure": {"cell": {"a": 14.032, "b": 6.687, "c": 9.972, "beta": 127.51}, "sites": [["Lu", "4a", 0, 0.2338, 0], ["P", "4a", 0.1499, 0.4129, 0.8336], ["P", "4a", 0.2574, 0.0778, 0.773], ["P", "4a", 0.3497, 0.3951, 0.6651], ["O", "4a", 0.0626, 0.3226, 0.8542], ["O", "4a", 0.1024, 0.4863, 0.1709], ["O", "4a", 0.1359, -0.0075, 0.1275], ["O", "4a", 0.2291, 0.4289, 0.4798], ["O", "4a", 0.2476, 0.2489, 0.876], ["O", "4a", 0.3213, 0.1828, 0.7037], ["O", "4a", 0.3441, 0.0718, 0.3988], ["O", "4a", 0.3633, 0.4531, 0.285], ["O", "4a", 0.4524, 0.3716, 0.6594]], "relaxed_in": "r²SCAN", "starting_structure": "a calculated one from the Materials Project"}, "ground_state": {"method": "r²SCAN", "program": "dft", "energy_above_hull_meV_per_atom": 11, "magnetic_order": "none"}, "notes_on_the_results": {"notes": ["The line at 670 cm⁻¹ is 72% as strong as the strongest, so the calculation's error could make them change places.", "In the vibration at 1201 cm⁻¹, with the largest move of an atom taken as 0.1 Å, the first-order changes of length include −0.04 to +0.14 Å for P–O (1.48 to 1.60 Å long, and changing most at 1.49) and −0.09 to −0.04 Å for Lu–O (2.18 to 2.21 Å long, and changing most at 2.21).", "For the three strongest lines, the sites with at least 15% of the kinetic energy are: O8 (20%) and O3 (20%) in the A′ line at 1201 cm⁻¹; O5 (18%), P2 (17%) and P3 (17%) in the A′ line at 670 cm⁻¹; O7 (24%) and P2 (23%) in the A″ line at 1239 cm⁻¹. An element's sites are numbered in the structure's order.", "The remaining notes are on the crystal's structure and ground state.", "The crystal lies 11 meV per atom above another structure of this formula, one from the Materials Project in space group P2_1/m."]}, "run_times": {"this_property": ["r²SCAN DFPT Γ-point phonons, permittivity and Born charges with their ground state (26 atoms, 30 k-points, further k-points of its own for the field's response): 2.1 min on 16 vCPUs (AMD EPYC).", "r²SCAN DFPT Raman tensors and χ⁽²⁾ with their ground state (26 atoms, 18 k-points, further k-points of its own for the field's response): 68 s on 16 vCPUs (AMD EPYC).", "Together these used 52 vCPU-minutes."]}}